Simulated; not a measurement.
{"formula": "PdAlTe2", "space_group": "R3m", "property": "plasma frequency and Fermi velocity", "method": {"name": "r²SCAN+rVV10", "program": "The DFT code and BoltzTraP2 26.3.1", "known_error": "In our tests on 28 metals, its plasma frequencies missed the measured ones by 13% in the median and were mostly too high, most of all in the magnets Fe and FeSn, at 1.7 and 2.6 times the measured."}, "notes": ["BoltzTraP2 interpolated the bands from 1524 irreducible k-points. The sums over the Fermi surface are at 300 K, without spin–orbit coupling. The plasma frequency is Drude's, unscreened. All electrons are taken to have one mean free path λ, which isn't calculated. Correlations that make electrons heavier are left out."], "values": {"plasma_frequency_eV": 3.28, "rms_fermi_velocity_1e5_m_per_s": 5.0, "resistivity_times_mean_free_path_1e-16_ohm_m2": 23.9, "lowest_plasma_frequency_eV": 2.01, "highest_plasma_frequency_eV": 3.76, "resistivity_times_mean_free_path_along_best_axis_1e-16_ohm_m2": 18.8, "resistivity_times_mean_free_path_along_worst_axis_1e-16_ohm_m2": 51.4}, "structure": {"cell": {"a": 4.024, "c": 21.742}, "sites": [["Pd", "3a", 0, 0, 0], ["Al", "3a", 0, 0, 0.3848], ["Te", "3a", 0, 0, 0.1226], ["Te", "3a", 0, 0, 0.6052]], "relaxed_in": "r²SCAN+rVV10", "starting_structure": "a calculated one from the Alexandria database"}, "ground_state": {"method": "r²SCAN+rVV10", "program": "dft", "energy_above_hull_meV_per_atom": 83, "magnetic_order": "none"}, "notes_on_the_results": {"notes": ["The plasma frequency is 3.76 eV in the ab plane and 2.01 along c, with a root mean square of 3.28. On their own k-mesh, these sums have 0.42 states per eV and atom at the Fermi level.", "The resistivity times λ is 18.8 × 10⁻¹⁶ Ω m² in the ab plane and 51.4 along c, with a harmonic mean of 23.9.", "The remaining notes are on the crystal's structure and ground state.", "The crystal's relaxation began in space group Cm with 4 atoms in the primitive cell, and ended within 0.03 Å of the higher symmetry of space group R3m."]}, "run_times": {"this_property": ["r²SCAN+rVV10 single point with band energies (4 atoms, 500 k-points, bands at 199 k-points): 21 s on 4 vCPUs (AMD EPYC).", "r²SCAN+rVV10 single point with band energies, 3 runs (4 atoms, 500 k-points): from 8 s (bands at 320 k-points) to 14 s (bands at 1,524 k-points) on 16 vCPUs (AMD EPYC), summing to 33 s.", "BoltzTraP2, band interpolation and Boltzmann transport, 3 runs (4 atoms, 3 bands): from 4 s (199 irreducible k-points) to 9 s (1,524 irreducible k-points) on 4 vCPUs (Intel Xeon), summing to 18 s.", "Together these used 11 vCPU-minutes."]}}